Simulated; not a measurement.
{"formula": "Sr2TiIrO6", "space_group": "Fm-3m", "property": "magnetic ordering temperature, exchange couplings and magnons", "method": {"name": "r²SCAN linear response, with a classical Monte Carlo", "program": "The DFT code and UppASD 6.0.2"}, "notes": ["These values belong to the calculated collinear order, which may well not be the real one, and another order would have others.", "The spins are turned slightly, with all the electrons free to relax, and the energy is mapped on E = −Σ J e·e over pairs of unit vectors, so a positive J favours parallel spins.", "The Curie–Weiss temperature is much rougher than an ordering temperature, and can have the wrong sign where couplings compete.", "A coupling's neighbours are the number of such pairs that an atom of its first site has, on average.", "The values leave out spin–orbit coupling.", "The remaining notes are on the crystal's structure and ground state.", "Without a U, r²SCAN can turn an insulating oxide or halide with moments into a metal.", "r²SCAN can give a metal moments that are too large, or that the real one lacks, and can choose the wrong order."], "caution": "Some of these results are doubtful; see the notes after them.", "structure": {"cell": {"a": 7.847}, "sites": [["Sr", "8c", 0.25, 0.25, 0.25], ["Ti", "4a", 0, 0, 0], ["Ir", "4b", 0.5, 0.5, 0.5], ["O", "24e", 0.2475, 0, 0]], "relaxed_in": "r²SCAN", "starting_structure": "a calculated one from the Alexandria database"}, "values": {"curie_temperature_K": 163, "mean_field_temperature_K": 278, "curie_weiss_temperature_K": 278, "model_keeps_the_order": true, "magnon_bandwidth_meV": 216, "mean_spins_with_what_they_induce_μB": {"Ir": 0.98}, "chief_couplings": [{"pair": "Ir–Ir", "distance_Å": 5.55, "neighbours": 12, "J_meV": 8.5}, {"pair": "Ir–Ir", "distance_Å": 7.85, "neighbours": 6, "J_meV": -0.9}, {"pair": "Ir–Ir", "distance_Å": 9.61, "neighbours": 24, "J_meV": -0.6}, {"pair": "Ir–Ir", "distance_Å": 12.41, "neighbours": 24, "J_meV": -0.6}]}, "ground_state": {"method": "r²SCAN", "program": "dft", "energy_above_hull_meV_per_atom": 0, "magnetic_order": "ferromagnetic"}, "notes_on_the_results": {"notes": ["An oxide or a halide without a gap is often a false metal, whose couplings can be far from the real crystal's.", "In this calculation it is a metal.", "All of one atom's couplings add up to: Ir +72.0 meV. The model fades them out between 12 and 24 Å, and each sum is of the faded ones, though the chief couplings are given whole.", "In the model this order is stable against every small turn, so no spiral, canting or other order lies lower.", "Moments this small change their size as they turn, which the model leaves out, so the temperatures may be wrong by a factor of two or more. Couplings that oppose this order cancel 34% of those that favour it. The Monte Carlo's figure is sensitive to errors in that share.", "The magnons are from linear spin-wave theory without anisotropy, and the stiffness D of ħω = Dq² is 207 meV Å². That is an exchange stiffness A of 0.68 pJ/m. But the long waves depend too much on distant couplings for that to be given as a value. The higher magnons would be broadened by the electrons' spin flips. The model holds these small moments at a fixed size, so its magnons may be far off.", "The response is on a k-mesh of 729 points, with a smearing of 0.1 eV.", "A metal's distant couplings converge slowly. In our test on 142 metals of up to 16 atoms, by the force theorem, a k-mesh 1.5 times as fine, with the couplings faded out by 36 Å, changed the mean-field temperature by a median 1%. It changed those stiffnesses and magnon speeds that we would give as values by a median 3%, and one in ten by over 14%, and it reversed the order's stability against small turns in 9 of the metals.", "The remaining notes are on the crystal's structure and ground state.", "The gap with spin–orbit coupling isn't given, since it didn't pass our checks.", "The Ir ions lie on a symmetry axis and, by a rough count from the net moment, may have their d level partly filled. Uniform strains that split it led to no clearly lower state, but no run started from a Jahn–Teller distortion that alternates from ion to ion. So r²SCAN could have missed a gap that needs such a distortion, or an order of the orbitals or charges."]}, "run_times": {"this_property": ["r²SCAN single point (10 atoms, 5×5×5 k-mesh, spin-polarised, light settings): 7 s on 4 vCPUs (AMD EPYC).", "r²SCAN single point with exchange couplings (10 atoms, 9×9×9 k-mesh, spin-polarised): 3.4 min on 4 vCPUs (Intel Xeon).", "UppASD, classical Heisenberg Monte Carlo temperature scan with the model's ground state and spin waves (1 spin and 229 couplings per cell, supercells of some thousands of spins): 4.2 min on 2 vCPUs (AMD EPYC).", "Together these used 23 vCPU-minutes."]}}